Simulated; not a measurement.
{"material": "amorphous Si₀.₇Y₀.₃O₁.₈₅ on InAlAs₂", "family": "amorphous insulators on silicon, germanium and other cubic channels", "design": {"channel": "InAlAs2", "host": "Si", "guest": "Y", "share": 0.3, "nitrogen": 0}, "what": "one periodic stack of amorphous Si₀.₇Y₀.₃O₁.₈₅ and InAlAs₂(001), with two interfaces", "formula": "Al24In24Y16As40O110Si37", "method": "A stack is periodic, with two abrupt interfaces on InAlAs₂(001), and has no native oxide, interlayer, hydrogen or fixed charge. Both of the channel's faces end in Al and In. The insulator has just enough extra anions to take the electrons of the faces' cut bonds. The channel is an unstrained, ordered cell of eight atoms, and not a random alloy. The insulator was melted and quenched between the faces by the learned potential PET-MAD, with every mass set to 25 u, under restraints that keep the channel whole, its back bonds free of anions, the anions apart and the film unpolarised. Then r²SCAN relaxed it for up to about eight steps at one k-point, with the channel's inner planes held, and lined up the two sides by the potentials at their atoms. The insulator's edges are medians over 6 cells of the glass alone, which PET-MAD quenched and r²SCAN relaxed. They are from PBE0 with 1/ε∞ of exact exchange, in one snapshot of PET-MAD's zero-point and 300 K vibrations. The channel's edges are HSE06's at r²SCAN's lattice, with the valence edge raised as spin–orbit coupling raises r²SCAN's. The code is our DFT code, but for the channel's lattice and spin–orbit shift and the glass's ε∞, which are VASP's.", "check_against_measurements": {"summary": "This method failed its check, against internal photoemission from one group on 12 channels and photoemission from seven groups on silicon. Between channels, a change in the insulator's conduction edge over the channel's valence edge was 0.68 eV off (root mean square), where 0.5 was allowed and predicting no change gives 0.70. A change of insulator was 0.69 eV off for electrons, against 0.64, and 0.87 for holes, against 0.92. Without silica, both were about twice as far off as predicting no change. Against internal photoemission, the conduction edges of insulators other than silica lay 0.5 eV too low on silicon, on average, and 0.5 eV too high on germanium. Barriers for holes were 0.7 eV too high on average, and Al₂O₃'s and HfO₂'s on silicon 0.9 to 2.3 eV too high. Nine of the alloy channels weren't compared, SiGe among them. The channel's gap, which the barrier for electrons subtracts, is unchecked, as are the density, the permittivity and the bonds.", "properties": {}}, "caveats": ["The potential feels no long-range field, and it sets where the ions near the interface end up, and so the interface's dipole. Melting eight pairs again in r²SCAN moved their mean barriers by up to 0.7 eV, and the standard errors leave that out.", "A stack has a gap if r²SCAN gives it over 0.3 eV at its one k-point. The others are averaged in, and the mean is unsound if they are the majority.", "By our own rule, a cell is partly crystallised if its cations' strongest Bragg peak is over half a perfect crystal's. Glassy ones have 0.15 to 0.4 of it, and some lie between.", "The hybrid's gaps of these glasses can miss those of real films by about 2 eV either way. Silica's is 9.9 eV against a measured 8.9 (Afanas'ev and Stesmans, 2000)."], "this_stack": {"electron_barrier_ev": 2.924, "hole_barrier_ev": 3.527, "r2scan_gap_at_one_k_point_ev": 1.559}, "mean_of_all_stacks": {"electron_barrier_ev": 2.525, "hole_barrier_ev": 3.926, "percent_with_a_gap": 100.0}, "partly_crystallised": false, "strongest_bragg_peak_of_the_cations": 0.169, "mean_atom_of_the_channel_faces": {"bonds_to_insulator_anions": 1.938, "bonds_to_insulator_cations": 0.188, "bonds_along_the_face": 0.0, "share_with_under_four_bonds": 0.188}, "largest_force_left_ev_angstrom": 0.045, "quench_ps": 13.8, "structure_from_learned_potential": {"lattice_angstrom": [[11.771, 0.0, 0.0], [0.0, 11.771, 0.0], [0.0, 0.0, 33.022]], "sites_fractional": [["Al", 0.0503, 0.0218, 0.4499], ["In", 0.2637, 0.2385, 0.4446], ["Al", 0.0268, 0.512, 0.4583], ["In", 0.2368, 0.7406, 0.4479], ["Al", 0.5943, 0.0036, 0.4587], ["In", 0.7579, 0.2733, 0.4289], ["Al", 0.489, 0.5182, 0.4481], ["In", 0.7677, 0.7504, 0.4362], ["As", 0.1245, 0.3821, 0.4072], ["As", 0.4109, 0.1266, 0.4022], ["As", 0.1223, 0.8798, 0.401], ["As", 0.3848, 0.6373, 0.4003], ["As", 0.6046, 0.3974, 0.3983], ["As", 0.9105, 0.1322, 0.4022], ["As", 0.6276, 0.8801, 0.3995], ["As", 0.9129, 0.6197, 0.4031], ["Al", 0.0123, 0.26, 0.3574], ["In", 0.2641, 0.0122, 0.3584], ["Al", 0.0076, 0.7559, 0.3563], ["In", 0.2535, 0.5023, 0.3579], ["Al", 0.4999, 0.2552, 0.3558], ["In", 0.7647, 0.0123, 0.3568], ["Al", 0.5023, 0.756, 0.3562], ["In", 0.7584, 0.5092, 0.3565], ["As", 0.1142, 0.125, 0.3119], ["As", 0.3858, 0.375, 0.3119], ["As", 0.1142, 0.625, 0.3119], ["As", 0.3858, 0.875, 0.3119], ["As", 0.6142, 0.125, 0.3119], ["As", 0.8858, 0.375, 0.3119], ["As", 0.6142, 0.625, 0.3119], ["As", 0.8858, 0.875, 0.3119], ["Al", 0.0, 0.0, 0.2673], ["In", 0.25, 0.25, 0.2673], ["Al", 0.0, 0.5, 0.2673], ["In", 0.25, 0.75, 0.2673], ["Al", 0.5, 0.0, 0.2673], ["In", 0.75, 0.25, 0.2673], ["Al", 0.5, 0.5, 0.2673], ["In", 0.75, 0.75, 0.2673], ["As", 0.1142, 0.375, 0.2228], ["As", 0.3858, 0.125, 0.2228], ["As", 0.1142, 0.875, 0.2228], ["As", 0.3858, 0.625, 0.2228], ["As", 0.6142, 0.375, 0.2228], ["As", 0.8858, 0.125, 0.2228], ["As", 0.6142, 0.875, 0.2228], ["As", 0.8858, 0.625, 0.2228], ["Al", 0.0, 0.25, 0.1782], ["In", 0.25, 0.0, 0.1782], ["Al", 0.0, 0.75, 0.1782], ["In", 0.25, 0.5, 0.1782], ["Al", 0.5, 0.25, 0.1782], ["In", 0.75, 0.0, 0.1782], ["Al", 0.5, 0.75, 0.1782], ["In", 0.75, 0.5, 0.1782], ["As", 0.1142, 0.125, 0.1337], ["As", 0.3858, 0.375, 0.1337], ["As", 0.1142, 0.625, 0.1337], ["As", 0.3858, 0.875, 0.1337], ["As", 0.6142, 0.125, 0.1337], ["As", 0.8858, 0.375, 0.1337], ["As", 0.6142, 0.625, 0.1337], ["As", 0.8858, 0.875, 0.1337], ["Al", 0.9964, 0.9975, 0.0917], ["In", 0.2527, 0.2456, 0.09], ["Al", 0.0037, 0.4992, 0.0887], ["In", 0.2532, 0.7433, 0.0855], ["Al", 0.5029, 0.9928, 0.0914], ["In", 0.7541, 0.2458, 0.0908], ["Al", 0.5, 0.5052, 0.0895], ["In", 0.745, 0.7544, 0.0891], ["As", 0.1206, 0.3698, 0.0433], ["As", 0.39, 0.1168, 0.0464], ["As", 0.0876, 0.863, 0.0473], ["As", 0.4044, 0.6233, 0.0369], ["As", 0.6072, 0.3674, 0.0497], ["As", 0.8791, 0.1101, 0.0465], ["As", 0.5897, 0.8569, 0.0467], ["As", 0.8808, 0.6219, 0.0465], ["Al", 0.994, 0.2392, 0.0056], ["In", 0.242, 0.9843, 0.0149], ["Al", 0.9619, 0.7564, 0.9956], ["In", 0.3077, 0.4418, 0.0074], ["Al", 0.5077, 0.2418, 0.0008], ["In", 0.6961, 0.017, 0.0131], ["Al", 0.5174, 0.7029, 0.9719], ["In", 0.7616, 0.4686, 0.0098], ["O", 0.2188, 0.6644, 0.5614], ["O", 0.718, 0.4556, 0.8531], ["O", 0.8655, 0.3623, 0.7952], ["Si", 0.4073, 0.9002, 0.5098], ["O", 0.3786, 0.4498, 0.472], ["Si", 0.8392, 0.387, 0.5186], ["O", 0.4877, 0.9555, 0.7258], ["O", 0.2066, 0.461, 0.5279], ["O", 0.5989, 0.169, 0.8824], ["Si", 0.6976, 0.8522, 0.8481], ["Si", 0.2334, 0.7102, 0.6082], ["O", 0.8112, 0.6442, 0.7851], ["O", 0.2252, 0.8836, 0.967], ["Si", 0.6357, 0.6577, 0.6026], ["O", 0.3335, 0.9787, 0.5419], ["Si", 0.5383, 0.0753, 0.7087], ["O", 0.6753, 0.2738, 0.8009], ["O", 0.307, 0.2736, 0.5095], ["O", 0.3655, 0.45, 0.7011], ["O", 0.42, 0.46, 0.5491], ["O", 0.1183, 0.6149, 0.4839], ["O", 0.4046, 0.325, 0.9799], ["O", 0.5778, 0.5342, 0.6081], ["O", 0.6015, 0.7639, 0.8319], ["O", 0.0699, 0.5659, 0.7704], ["O", 0.4473, 0.6402, 0.792], ["O", 0.2017, 0.5897, 0.7076], ["O", 0.1692, 0.1967, 0.8161], ["O", 0.9388, 0.4309, 0.4877], ["Si", 0.9842, 0.1429, 0.9201], ["Si", 0.1806, 0.5329, 0.866], ["O", 0.7348, 0.8598, 0.7096], ["O", 0.9901, 0.4578, 0.9353], ["Y", 0.3873, 0.2156, 0.6343], ["O", 0.9989, 0.1868, 0.7571], ["Si", 0.7427, 0.5787, 0.7497], ["Si", 0.2685, 0.0, 0.6799], ["O", 0.5882, 0.589, 0.4767], ["O", 0.0318, 0.6632, 0.9655], ["O", 0.0286, 0.4336, 0.7102], ["O", 0.2537, 0.8709, 0.6964], ["O", 0.8666, 0.3443, 0.563], ["Si", 0.9281, 0.5069, 0.6877], ["Y", 0.8149, 0.2161, 0.7428], ["O", 0.924, 0.8041, 0.7495], ["Si", 0.9503, 0.9935, 0.5305], ["O", 0.8853, 0.3328, 0.9895], ["O", 0.6196, 0.1424, 0.7442], ["O", 0.2959, 0.8612, 0.8948], ["O", 0.4226, 0.6564, 0.7009], ["O", 0.9072, 0.4617, 0.6424], ["O", 0.4776, 0.1389, 0.5845], ["O", 0.59, 0.3398, 0.5694], ["Y", 0.8554, 0.2812, 0.6256], ["O", 0.7604, 0.4405, 0.9432], ["Y", 0.2772, 0.9211, 0.7613], ["Si", 0.7392, 0.8299, 0.9441], ["O", 0.4728, 0.3209, 0.766], ["Y", 0.568, 0.7928, 0.694], ["Si", 0.3826, 0.6049, 0.9083], ["O", 0.8693, 0.1018, 0.5189], ["O", 0.0478, 0.1738, 0.9626], ["O", 0.0796, 0.1205, 0.8853], ["O", 0.3882, 0.847, 0.8212], ["Si", 0.1469, 0.1777, 0.6385], ["O", 0.9732, 0.6352, 0.681], ["O", 0.0146, 0.1859, 0.6304], ["O", 0.6628, 0.7183, 0.9592], ["O", 0.8076, 0.2812, 0.6882], ["Si", 0.6971, 0.0547, 0.6309], ["O", 0.5679, 0.7557, 0.6279], ["Si", 0.9962, 0.5958, 0.925], ["Si", 0.8617, 0.8951, 0.7172], ["O", 0.1517, 0.0402, 0.655], ["O", 0.6681, 0.1364, 0.4565], ["O", 0.8302, 0.0587, 0.6385], ["O", 0.8777, 0.0164, 0.744], ["O", 0.6499, 0.9638, 0.5991], ["O", 0.1524, 0.1112, 0.471], ["Si", 0.1203, 0.0892, 0.839], ["O", 0.0094, 0.0371, 0.8154], ["O", 0.2254, 0.9904, 0.8352], ["Y", 0.7044, 0.5805, 0.9004], ["O", 0.1975, 0.3938, 0.7567], ["O", 0.4622, 0.1848, 0.6959], ["O", 0.2849, 0.6024, 0.6364], ["Si", 0.326, 0.5728, 0.6819], ["O", 0.4584, 0.9814, 0.475], ["Y", 0.704, 0.8585, 0.5457], ["Y", 0.7221, 0.1291, 0.9254], ["O", 0.2189, 0.2515, 0.6708], ["O", 0.1065, 0.745, 0.6271], ["O", 0.5147, 0.8619, 0.5381], ["Y", 0.4913, 0.522, 0.7463], ["Si", 0.1324, 0.4954, 0.7337], ["O", 0.5034, 0.1312, 0.81], ["Si", 0.1204, 0.6737, 0.797], ["Si", 0.5935, 0.2043, 0.5739], ["Si", 0.0051, 0.0507, 0.7652], ["O", 0.8917, 0.2601, 0.9138], ["O", 0.7699, 0.6747, 0.6102], ["O", 0.7299, 0.8085, 0.8941], ["O", 0.81, 0.842, 0.8203], ["Si", 0.3307, 0.4103, 0.5158], ["O", 0.4436, 0.8252, 0.9585], ["O", 0.6219, 0.0385, 0.6718], ["O", 0.9512, 0.8886, 0.6797], ["O", 0.4405, 0.6778, 0.8719], ["O", 0.8544, 0.8265, 0.9704], ["O", 0.4333, 0.0184, 0.871], ["O", 0.7064, 0.9753, 0.495], ["Si", 0.3154, 0.8168, 0.9407], ["O", 0.1181, 0.4227, 0.8508], ["O", 0.637, 0.6411, 0.7287], ["O", 0.7489, 0.495, 0.521], ["O", 0.8864, 0.9092, 0.563], ["O", 0.3718, 0.0215, 0.6493], ["O", 0.225, 0.1846, 0.5982], ["O", 0.647, 0.9796, 0.8478], ["O", 0.0048, 0.7266, 0.8175], ["Y", 0.449, 0.9297, 0.5964], ["O", 0.8726, 0.6285, 0.9079], ["Si", 0.8879, 0.7555, 0.7939], ["O", 0.8875, 0.0494, 0.9219], ["Si", 0.1396, 0.5811, 0.5341], ["O", 0.2099, 0.6243, 0.8296], ["Si", 0.8842, 0.3756, 0.9415], ["O", 0.3308, 0.7975, 0.4938], ["O", 0.0197, 0.5734, 0.556], ["Si", 0.681, 0.6098, 0.5114], ["O", 0.4297, 0.383, 0.6239], ["O", 0.6274, 0.6706, 0.5523], ["Y", 0.313, 0.2663, 0.7283], ["O", 0.7599, 0.7186, 0.4974], ["O", 0.3193, 0.8126, 0.6103], ["O", 0.6851, 0.9554, 0.9513], ["O", 0.1004, 0.61, 0.8945], ["O", 0.6747, 0.4773, 0.775], ["O", 0.494, 0.5823, 0.9375], ["O", 0.6244, 0.165, 0.9825], ["Y", 0.058, 0.3355, 0.7991], ["Si", 0.3356, 0.9322, 0.8571], ["O", 0.6499, 0.1454, 0.5362], ["O", 0.9883, 0.9396, 0.4877], ["O", 0.7784, 0.2788, 0.4929], ["O", 0.297, 0.6792, 0.9369], ["Si", 0.4669, 0.7274, 0.8272], ["Si", 0.5604, 0.2238, 0.7797], ["Y", 0.9464, 0.6283, 0.6112], ["Si", 0.5469, 0.0777, 0.8527], ["Y", 0.219, 0.1169, 0.5361], ["Si", 0.5014, 0.4339, 0.5879], ["O", 0.0568, 0.0381, 0.5579], ["O", 0.1792, 0.7606, 0.7664], ["O", 0.8211, 0.5134, 0.7181], ["O", 0.3027, 0.5063, 0.8898], ["Si", 0.7397, 0.3971, 0.8103], ["O", 0.2805, 0.0753, 0.722], ["Y", 0.0907, 0.7721, 0.701], ["O", 0.6766, 0.1868, 0.6141], ["Si", 0.7419, 0.1272, 0.5009], ["Y", 0.9848, 0.9831, 0.6208], ["O", 0.0991, 0.9674, 0.7482]]}, "structure_after_r2scan": {"lattice_angstrom": [[11.771, 0.0, 0.0], [0.0, 11.771, 0.0], [0.0, 0.0, 33.022]], "sites_fractional": [["Al", 0.0444, 0.0209, 0.4495], ["In", 0.2567, 0.2378, 0.4435], ["Al", 0.0124, 0.5102, 0.4567], ["In", 0.2283, 0.7354, 0.4467], ["Al", 0.5875, 0.9964, 0.458], ["In", 0.7503, 0.2682, 0.4294], ["Al", 0.487, 0.5182, 0.4449], ["In", 0.7603, 0.7491, 0.4384], ["As", 0.1175, 0.3805, 0.407], ["As", 0.4056, 0.1265, 0.4023], ["As", 0.1187, 0.8792, 0.4008], ["As", 0.3787, 0.637, 0.3989], ["As", 0.6009, 0.3923, 0.3973], ["As", 0.9052, 0.1317, 0.4024], ["As", 0.6244, 0.8757, 0.3989], ["As", 0.9051, 0.622, 0.403], ["Al", 0.0093, 0.2581, 0.3572], ["In", 0.2624, 0.0101, 0.3585], ["Al", 0.0051, 0.7548, 0.3564], ["In", 0.2498, 0.4985, 0.3578], ["Al", 0.4962, 0.2516, 0.3553], ["In", 0.7619, 0.009, 0.3572], ["Al", 0.5, 0.7535, 0.3558], ["In", 0.7554, 0.5069, 0.3568], ["As", 0.1142, 0.125, 0.3119], ["As", 0.3858, 0.375, 0.3119], ["As", 0.1142, 0.625, 0.3119], ["As", 0.3858, 0.875, 0.3119], ["As", 0.6142, 0.125, 0.3119], ["As", 0.8858, 0.375, 0.3119], ["As", 0.6142, 0.625, 0.3119], ["As", 0.8858, 0.875, 0.3119], ["Al", 0.0, 0.0, 0.2673], ["In", 0.25, 0.25, 0.2673], ["Al", 0.0, 0.5, 0.2673], ["In", 0.25, 0.75, 0.2673], ["Al", 0.5, 0.0, 0.2673], ["In", 0.75, 0.25, 0.2673], ["Al", 0.5, 0.5, 0.2673], ["In", 0.75, 0.75, 0.2673], ["As", 0.1142, 0.375, 0.2228], ["As", 0.3858, 0.125, 0.2228], ["As", 0.1142, 0.875, 0.2228], ["As", 0.3858, 0.625, 0.2228], ["As", 0.6142, 0.375, 0.2228], ["As", 0.8858, 0.125, 0.2228], ["As", 0.6142, 0.875, 0.2228], ["As", 0.8858, 0.625, 0.2228], ["Al", 0.0, 0.25, 0.1782], ["In", 0.25, 0.0, 0.1782], ["Al", 0.0, 0.75, 0.1782], ["In", 0.25, 0.5, 0.1782], ["Al", 0.5, 0.25, 0.1782], ["In", 0.75, 0.0, 0.1782], ["Al", 0.5, 0.75, 0.1782], ["In", 0.75, 0.5, 0.1782], ["As", 0.1142, 0.125, 0.1337], ["As", 0.3858, 0.375, 0.1337], ["As", 0.1142, 0.625, 0.1337], ["As", 0.3858, 0.875, 0.1337], ["As", 0.6142, 0.125, 0.1337], ["As", 0.8858, 0.375, 0.1337], ["As", 0.6142, 0.625, 0.1337], ["As", 0.8858, 0.875, 0.1337], ["Al", 0.9966, 0.9967, 0.0908], ["In", 0.2527, 0.2455, 0.0894], ["Al", 0.0045, 0.4976, 0.0878], ["In", 0.2524, 0.7442, 0.085], ["Al", 0.5032, 0.9928, 0.0905], ["In", 0.7554, 0.2443, 0.0906], ["Al", 0.501, 0.5042, 0.0885], ["In", 0.7441, 0.7551, 0.0888], ["As", 0.1197, 0.367, 0.041], ["As", 0.3907, 0.1173, 0.0447], ["As", 0.084, 0.8593, 0.0454], ["As", 0.4045, 0.6247, 0.035], ["As", 0.6067, 0.3635, 0.0487], ["As", 0.879, 0.1093, 0.0448], ["As", 0.5885, 0.8555, 0.045], ["As", 0.8813, 0.6227, 0.0453], ["Al", 0.9918, 0.2369, 0.0026], ["In", 0.2414, 0.982, 0.0145], ["Al", 0.9582, 0.7523, 0.9922], ["In", 0.3072, 0.4416, 0.0055], ["Al", 0.5084, 0.2415, 0.9981], ["In", 0.6966, 0.0158, 0.011], ["Al", 0.5087, 0.6963, 0.9669], ["In", 0.7605, 0.4684, 0.0098], ["O", 0.2077, 0.662, 0.5586], ["O", 0.7042, 0.4565, 0.8512], ["O", 0.8439, 0.3574, 0.7925], ["Si", 0.3983, 0.8949, 0.5076], ["O", 0.379, 0.4507, 0.4706], ["Si", 0.824, 0.3849, 0.5172], ["O", 0.4719, 0.9505, 0.7227], ["O", 0.1994, 0.4598, 0.5237], ["O", 0.5686, 0.1699, 0.8856], ["Si", 0.6812, 0.857, 0.8471], ["Si", 0.2212, 0.7019, 0.6062], ["O", 0.784, 0.6458, 0.7835], ["O", 0.2257, 0.8752, 0.9676], ["Si", 0.6223, 0.6516, 0.5975], ["O", 0.3166, 0.9702, 0.5382], ["Si", 0.5214, 0.074, 0.7096], ["O", 0.6517, 0.2728, 0.8028], ["O", 0.3028, 0.2745, 0.5077], ["O", 0.3466, 0.4425, 0.6991], ["O", 0.4089, 0.4654, 0.5483], ["O", 0.1056, 0.613, 0.482], ["O", 0.406, 0.3267, 0.9776], ["O", 0.5856, 0.5205, 0.6036], ["O", 0.579, 0.783, 0.8275], ["O", 0.0437, 0.5616, 0.7649], ["O", 0.4351, 0.646, 0.788], ["O", 0.18, 0.5832, 0.7028], ["O", 0.1545, 0.1917, 0.8072], ["O", 0.9216, 0.427, 0.4848], ["Si", 0.9727, 0.1453, 0.9158], ["Si", 0.1692, 0.5285, 0.8607], ["O", 0.714, 0.8546, 0.7044], ["O", 0.9828, 0.4547, 0.9319], ["Y", 0.3754, 0.2165, 0.6343], ["O", 0.9739, 0.1849, 0.7529], ["Si", 0.7203, 0.5755, 0.7482], ["Si", 0.2503, 0.9986, 0.6776], ["O", 0.5916, 0.5953, 0.4696], ["O", 0.0277, 0.6603, 0.9614], ["O", 0.0056, 0.433, 0.7027], ["O", 0.2322, 0.8692, 0.693], ["O", 0.8534, 0.3438, 0.5616], ["Si", 0.9019, 0.5092, 0.6838], ["Y", 0.7895, 0.2144, 0.7404], ["O", 0.9001, 0.8004, 0.7462], ["Si", 0.9423, 0.9935, 0.5289], ["O", 0.8832, 0.3325, 0.9877], ["O", 0.5967, 0.1405, 0.7465], ["O", 0.2703, 0.8549, 0.8925], ["O", 0.4013, 0.6496, 0.6985], ["O", 0.8731, 0.4673, 0.6385], ["O", 0.4507, 0.1389, 0.5791], ["O", 0.5724, 0.3319, 0.5604], ["Y", 0.8335, 0.2822, 0.6238], ["O", 0.7539, 0.4397, 0.9424], ["Y", 0.2504, 0.9152, 0.759], ["Si", 0.7312, 0.8241, 0.9417], ["O", 0.4494, 0.3164, 0.767], ["Y", 0.5465, 0.7841, 0.6914], ["Si", 0.3728, 0.6017, 0.9034], ["O", 0.8624, 0.1005, 0.5149], ["O", 0.0382, 0.1726, 0.9581], ["O", 0.0662, 0.1323, 0.8794], ["O", 0.3617, 0.8453, 0.8179], ["Si", 0.1319, 0.1818, 0.6371], ["O", 0.947, 0.6373, 0.6766], ["O", 0.9993, 0.1929, 0.6291], ["O", 0.6556, 0.712, 0.9567], ["O", 0.7846, 0.2824, 0.6863], ["Si", 0.6744, 0.061, 0.6312], ["O", 0.5539, 0.7408, 0.6257], ["Si", 0.9888, 0.5924, 0.9215], ["Si", 0.8395, 0.8918, 0.7139], ["O", 0.1353, 0.0427, 0.6522], ["O", 0.6581, 0.1307, 0.4564], ["O", 0.8094, 0.0728, 0.6323], ["O", 0.8541, 0.013, 0.7409], ["O", 0.6248, 0.9627, 0.6027], ["O", 0.1464, 0.1114, 0.4703], ["Si", 0.1044, 0.091, 0.8341], ["O", 0.9903, 0.0393, 0.812], ["O", 0.2066, 0.9903, 0.8327], ["Y", 0.6959, 0.5751, 0.9003], ["O", 0.169, 0.3884, 0.7518], ["O", 0.4416, 0.1807, 0.6966], ["O", 0.2725, 0.5914, 0.6328], ["Si", 0.307, 0.5643, 0.6793], ["O", 0.4501, 0.9757, 0.4729], ["Y", 0.6917, 0.8562, 0.5486], ["Y", 0.7091, 0.1204, 0.9211], ["O", 0.2054, 0.2508, 0.6702], ["O", 0.0938, 0.7334, 0.6248], ["O", 0.5048, 0.8643, 0.5376], ["Y", 0.4695, 0.517, 0.7447], ["Si", 0.107, 0.4906, 0.7285], ["O", 0.4823, 0.1271, 0.812], ["Si", 0.0958, 0.6677, 0.792], ["Si", 0.5713, 0.1987, 0.5706], ["Si", 0.9818, 0.0494, 0.7618], ["O", 0.8796, 0.2607, 0.911], ["O", 0.756, 0.6885, 0.5978], ["O", 0.716, 0.8033, 0.8914], ["O", 0.7909, 0.8459, 0.8175], ["Si", 0.326, 0.4117, 0.5137], ["O", 0.4392, 0.8172, 0.9499], ["O", 0.6171, 0.0523, 0.6753], ["O", 0.9293, 0.8902, 0.6761], ["O", 0.4256, 0.6805, 0.8678], ["O", 0.8491, 0.8194, 0.9663], ["O", 0.4151, 0.0061, 0.8707], ["O", 0.6986, 0.9682, 0.4946], ["Si", 0.3061, 0.8093, 0.9374], ["O", 0.1076, 0.4169, 0.8459], ["O", 0.6151, 0.6338, 0.7256], ["O", 0.7341, 0.4934, 0.5193], ["O", 0.8746, 0.9138, 0.5618], ["O", 0.3544, 0.0213, 0.6472], ["O", 0.2116, 0.1902, 0.5972], ["O", 0.6374, 0.9879, 0.852], ["O", 0.9823, 0.7212, 0.8135], ["Y", 0.4277, 0.9286, 0.5941], ["O", 0.8651, 0.6253, 0.9046], ["Si", 0.8648, 0.7552, 0.7912], ["O", 0.8791, 0.0487, 0.9155], ["Si", 0.1298, 0.5775, 0.5316], ["O", 0.1897, 0.618, 0.8228], ["Si", 0.8766, 0.3739, 0.9401], ["O", 0.3318, 0.7862, 0.491], ["O", 0.0103, 0.5655, 0.5536], ["Si", 0.6696, 0.6101, 0.5095], ["O", 0.4304, 0.3781, 0.6212], ["O", 0.598, 0.6636, 0.5477], ["Y", 0.2899, 0.2574, 0.73], ["O", 0.7533, 0.719, 0.5], ["O", 0.3066, 0.8048, 0.6093], ["O", 0.6794, 0.95, 0.9494], ["O", 0.0908, 0.6049, 0.8898], ["O", 0.6547, 0.4719, 0.773], ["O", 0.4868, 0.5778, 0.9313], ["O", 0.6239, 0.1625, 0.9795], ["Y", 0.0354, 0.332, 0.7961], ["Si", 0.313, 0.927, 0.8554], ["O", 0.645, 0.1311, 0.5385], ["O", 0.9835, 0.9363, 0.4869], ["O", 0.7612, 0.2754, 0.4933], ["O", 0.2878, 0.6712, 0.9336], ["Si", 0.4498, 0.7329, 0.8236], ["Si", 0.5376, 0.2213, 0.7821], ["Y", 0.9294, 0.6279, 0.6064], ["Si", 0.5253, 0.0763, 0.8552], ["Y", 0.213, 0.1188, 0.5356], ["Si", 0.4969, 0.4288, 0.5841], ["O", 0.0472, 0.0409, 0.5565], ["O", 0.1531, 0.7551, 0.761], ["O", 0.8026, 0.5135, 0.7171], ["O", 0.2946, 0.5051, 0.8825], ["Si", 0.72, 0.3945, 0.809], ["O", 0.2609, 0.0694, 0.7206], ["Y", 0.0697, 0.7693, 0.696], ["O", 0.6408, 0.1906, 0.6143], ["Si", 0.7309, 0.12, 0.5007], ["Y", 0.9653, 0.9931, 0.6191], ["O", 0.0749, 0.9653, 0.7446]]}, "definitions": "The barrier for holes is the channel's valence edge less the insulator's, and that for electrons is the insulator's conduction edge less the channel's. By our own rule, the glass's valence edge passes over one filled level for every 20 anions, which in oxides usually puts it 0.2 to 0.7 eV under the highest, and with nitrogen can put it further. Its conduction edge passes over up to as many empty levels that are spread over fewer than ten atoms.", "run_times": ["r²SCAN and HSE06 on the channel's crystal in our DFT code (8 atoms): 322 s on 16 vCPUs (Intel Xeon).", "melt, quench and vibrations of the glass with PET-MAD, 6 runs (114 atoms): 1,018 to 1,078 s each on 4 vCPUs (Intel Xeon).", "r²SCAN relaxation of the glass in our DFT code, 6 runs (114 atoms): 362 to 572 s each on 16 vCPUs (AMD EPYC, Intel Xeon).", "levels of the glass in our DFT code, once with HSE06 and twice with dielectric-dependent PBE0, 6 runs (114 atoms): 192 to 746 s each on 16 vCPUs (AMD EPYC, Intel Xeon).", "melt and quench of the insulator on the channel with PET-MAD, 10 runs (251 atoms): 737 to 5,309 s each on 16 vCPUs (AMD EPYC, Intel Xeon).", "r²SCAN relaxation of the stack in our DFT code, 10 runs (251 atoms): 177 to 470 s each on 16 vCPUs (AMD EPYC, Intel Xeon)."]}